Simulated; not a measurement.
{"material": "amorphous Si₇₆Y₁₃Al₁₁ oxide", "family": "silicate glasses and oxynitrides", "design": {"base": "Si", "second": "Al", "second_percent": 11, "third": "Y", "third_percent": 13, "fourth": null, "fourth_percent": 0, "nitrogen": 0}, "nominal_atomic_percent": {"Al": 3.82, "O": 65.28, "Si": 26.39, "Y": 4.51}, "method": "One cell of this glass, which learned potentials quenched from the melt and DFT then relaxed. One cell's values scatter about the glass's. Springs kept the hot anions from pairing. So fast a quench leaves more disorder than a real glass has, and the composition may really crystallise or unmix. VASP then calculated the cells in r²SCAN+rVV10 at one k-point, without spin. A cell counts as relaxed if no force is over 0.15 eV/Å. A learned potential proposes how the ions follow a strain or a field, and directions in which it slides are pinned. That can leave one cell's modulus a fifth too high. The moduli are Voigt's averages, an upper bound. Neighbours are counted within 1.32 times the cation's usual distance to its three nearest anions, and their means are over the cations. The mean bond length averages each kind of bond's median. The formation energy is from the elements' crystals and molecules, whose runs had their own cutoff and k-meshes, with no correction. The electrons' responses are plain r²SCAN's. The spectrum is of independent electrons on a finer mesh, with the empty bands raised by HSE06's shift. Tauc's line is fitted where α is 30,000 to 200,000 per cm, and no gap is given where it ends well below the cells' lowest transitions. The index is at 633 nm, from ε∞ in a finite field, with that spectrum's dispersion.", "check_against_measurements": {"summary": "Against measurements on dense films and bulk glasses of oxides and oxynitrides, this method's mean error, and its root-mean-square error in a change, were: density 1% low and 5% (45 cases); Young's modulus 18% low and 21% (29 cases); index 1% high and 3% (34 cases); dielectric constant κ 3% low and 37% (76 cases); Tauc gap 13% low and 23% (31 cases, and 1 with no value). Over amorphous materials of all sorts, they were 1% high and 2% for 50 bond lengths, and 1% high and 13% for 53 coordination numbers. No formation energy or thermal conductivity was compared.", "properties": {"density": {"bar": "met", "least_change_taken_as_resolved": "12%"}, "Young's modulus": {"bar": "missed, with an error in a change of 21% (23% among films), against a bar of 11% and 64% for predicting no change", "least_change_taken_as_resolved": "26%"}, "refractive index": {"bar": "missed, with an error in a change of 4.1% among films, against a bar of 3.5% and 19% for predicting no change", "least_change_taken_as_resolved": "7%"}, "dielectric constant κ": {"bar": "missed, with an error in a change of 37% (45% among films), against a bar of 15% and 90% for predicting no change", "least_change_taken_as_resolved": "45%"}, "Tauc gap": {"bar": "missed, with an error in a change of 23%, against a bar of 9% and 39% for predicting no change", "least_change_taken_as_resolved": "26%"}, "mean bond length": {"bar": "missed, with an error in a change of 2.7% among films, against a bar of 2% and 22% for predicting no change", "least_change_taken_as_resolved": "4%"}, "mean coordination number": {"bar": "missed, with an error in a change of 13% (15% among films), against a bar of 10% and 69% for predicting no change", "least_change_taken_as_resolved": "17%"}}}, "atoms_in_the_cell": {"Al": 4, "O": 64, "Si": 26, "Y": 4}, "density_g_per_cm3": 2.88, "youngs_modulus_gpa": 96.855, "mean_coordination": 4.324, "mean_bond_length_angstrom": 1.77, "formation_energy_ev_per_atom": -3.093, "static_dielectric_constant": 5.879, "refractive_index": 1.591, "tauc_gap_ev": 6.714, "bulk_modulus_gpa": 54.369, "shear_modulus_gpa": 40.253, "electronic_dielectric_constant": 2.498, "hse06_gap_between_levels_at_gamma_ev": 5.913, "failures": [], "structure_from_the_learned_potential": {"cubic_cell_side_angstrom": 10.89, "positions_angstrom": {"Al": [[3.507, 1.936, 7.303], [6.361, 6.632, 0.253], [4.423, 7.898, 8.989], [8.99, 0.772, 6.836]], "O": [[5.964, 8.14, 0.98], [1.486, 5.038, 8.21], [1.458, 4.225, 5.231], [5.44, 9.004, 8.011], [0.2, 10.791, 9.649], [1.89, 2.093, 1.165], [9.194, 4.593, 6.365], [5.894, 6.983, 9.474], [0.444, 9.202, 6.485], [10.203, 6.922, 6.48], [6.372, 3.164, 2.257], [9.119, 1.709, 10.124], [3.243, 8.679, 9.917], [1.69, 7.562, 1.522], [3.75, 0.361, 7.961], [4.584, 7.736, 4.942], [5.117, 2.749, 7.19], [5.959, 2.028, 4.661], [5.417, 5.43, 5.963], [1.42, 0.217, 5.074], [5.849, 0.108, 9.51], [0.954, 6.16, 3.546], [8.782, 9.993, 10.726], [7.585, 4.086, 4.274], [10.48, 6.115, 1.141], [10.651, 8.888, 1.336], [3.972, 10.272, 5.107], [9.852, 0.312, 1.986], [3.886, 0.559, 0.498], [9.755, 0.019, 5.491], [3.111, 1.869, 5.588], [6.105, 0.328, 6.815], [8.165, 5.638, 2.188], [3.148, 0.88, 3.099], [9.994, 2.816, 1.463], [0.279, 9.222, 3.74], [1.754, 4.811, 1.412], [8.694, 10.749, 8.281], [1.988, 2.563, 7.901], [5.9, 4.966, 0.314], [5.462, 9.427, 3.173], [7.735, 6.667, 7.419], [9.915, 8.328, 8.716], [7.758, 2.114, 6.432], [3.478, 5.545, 4.06], [10.776, 2.123, 3.827], [2.767, 3.724, 10.129], [8.24, 1.733, 3.305], [8.906, 4.391, 10.765], [4.011, 3.565, 1.511], [5.74, 2.325, 10.816], [1.77, 10.262, 1.435], [9.909, 2.293, 7.295], [2.101, 6.562, 6.025], [8.134, 6.848, 10.815], [8.288, 6.494, 4.763], [8.029, 9.227, 2.226], [7.617, 3.864, 8.31], [0.228, 3.361, 9.872], [6.313, 10.835, 1.156], [5.985, 6.066, 3.465], [2.754, 8.881, 3.325], [1.333, 7.57, 8.243], [3.759, 6.457, 8.132]], "Si": [[8.64, 3.361, 7.234], [5.204, 10.6, 8.057], [9.796, 3.032, 10.771], [6.426, 9.376, 1.888], [1.573, 3.649, 9.03], [1.303, 8.966, 2.429], [9.319, 9.803, 1.418], [8.79, 6.184, 6.276], [7.029, 2.715, 3.625], [7.518, 5.587, 3.665], [1.982, 5.601, 4.699], [0.187, 10.034, 5.132], [6.115, 1.855, 6.264], [5.438, 0.733, 0.055], [4.861, 6.16, 4.661], [9.529, 0.185, 9.682], [9.754, 1.766, 2.687], [1.001, 6.131, 1.928], [8.969, 5.732, 0.781], [2.236, 6.343, 7.616], [5.526, 3.556, 0.968], [2.681, 0.725, 1.558], [4.179, 9.02, 4.074], [2.56, 3.547, 0.852], [2.978, 0.56, 4.669], [10.843, 8.022, 7.455]], "Y": [[1.212, 8.96, 10.266], [0.738, 2.416, 5.716], [7.775, 8.339, 9.0], [5.934, 5.213, 7.97]]}}, "structure_relaxed_by_dft": {"cubic_cell_side_angstrom": 10.854, "positions_angstrom": {"Al": [[3.483, 1.933, 7.29], [6.319, 6.64, 0.257], [4.402, 7.868, 8.943], [8.931, 0.756, 6.798]], "O": [[5.944, 8.162, 0.962], [1.464, 5.018, 8.179], [1.464, 4.217, 5.227], [5.418, 8.961, 7.958], [0.194, 10.77, 9.612], [1.865, 2.074, 1.158], [9.183, 4.575, 6.356], [5.865, 6.968, 9.44], [0.465, 9.194, 6.484], [10.185, 6.911, 6.458], [6.388, 3.134, 2.222], [9.05, 1.7, 10.091], [3.241, 8.66, 9.881], [1.707, 7.528, 1.509], [3.741, 0.362, 7.947], [4.593, 7.703, 4.947], [5.095, 2.737, 7.181], [5.919, 2.019, 4.634], [5.407, 5.37, 5.924], [1.413, 0.226, 5.044], [5.854, 0.077, 9.483], [0.919, 6.144, 3.528], [8.747, 9.953, 10.695], [7.569, 4.062, 4.263], [10.463, 6.091, 1.078], [10.62, 8.842, 1.338], [3.956, 10.236, 5.12], [9.845, 0.314, 1.965], [3.885, 0.56, 0.485], [9.7, 10.851, 5.46], [3.105, 1.874, 5.575], [6.098, 0.324, 6.79], [8.176, 5.617, 2.19], [3.165, 0.876, 3.086], [9.93, 2.826, 1.462], [0.284, 9.165, 3.738], [1.75, 4.782, 1.422], [8.643, 10.696, 8.248], [1.96, 2.541, 7.881], [5.865, 4.977, 0.338], [5.453, 9.415, 3.184], [7.716, 6.648, 7.404], [9.882, 8.308, 8.701], [7.725, 2.12, 6.391], [3.459, 5.542, 4.022], [10.754, 2.118, 3.813], [2.752, 3.705, 10.097], [8.219, 1.697, 3.318], [8.841, 4.386, 10.709], [4.005, 3.519, 1.52], [5.723, 2.335, 10.742], [1.772, 10.221, 1.437], [9.865, 2.255, 7.287], [2.088, 6.563, 5.994], [8.095, 6.849, 10.787], [8.265, 6.478, 4.755], [8.012, 9.208, 2.247], [7.583, 3.843, 8.289], [0.196, 3.354, 9.833], [6.316, 10.845, 1.176], [5.974, 6.041, 3.436], [2.754, 8.839, 3.327], [1.333, 7.545, 8.228], [3.745, 6.421, 8.1]], "Si": [[8.612, 3.342, 7.216], [5.192, 10.557, 8.029], [9.728, 3.027, 10.732], [6.413, 9.378, 1.896], [1.548, 3.63, 9.005], [1.306, 8.922, 2.426], [9.296, 9.766, 1.419], [8.773, 6.165, 6.264], [7.009, 2.692, 3.609], [7.508, 5.565, 3.653], [1.965, 5.594, 4.671], [0.188, 9.999, 5.115], [6.084, 1.851, 6.236], [5.439, 0.741, 0.047], [4.85, 6.128, 4.635], [9.482, 0.184, 9.645], [9.725, 1.76, 2.678], [0.995, 6.108, 1.908], [8.937, 5.724, 0.765], [2.221, 6.318, 7.582], [5.515, 3.547, 0.959], [2.681, 0.717, 1.548], [4.175, 8.987, 4.082], [2.553, 3.522, 0.859], [2.976, 0.564, 4.654], [10.814, 8.008, 7.441]], "Y": [[1.214, 8.937, 10.229], [0.726, 2.415, 5.708], [7.741, 8.332, 8.973], [5.917, 5.198, 7.943]]}}, "run_times": ["melt and quench on the learned potential PET-MAD-S 1.6 (with VASP's single points, to correct its pressure), 6 runs (98 atoms): 6,887 to 7,353 s each on 4 vCPUs (AMD EPYC).", "r²SCAN+rVV10 relaxation in VASP, 6 runs (98 atoms): 366 to 889 s each on 16 vCPUs (AMD EPYC).", "r²SCAN response to a field in VASP, 4 runs (98 atoms): 1,442 to 2,403 s each on 16 vCPUs (AMD EPYC).", "r²SCAN+rVV10 force constants in VASP, 4 runs (98 atoms): 547 to 620 s each on 16 vCPUs (AMD EPYC, Intel Xeon).", "r²SCAN+rVV10 elastic constants in VASP, 6 runs (98 atoms): 605 to 1,158 s each on 16 vCPUs (AMD EPYC, Intel Xeon).", "HSE06 levels in VASP, 4 runs (98 atoms): 121 to 241 s each on 16 vCPUs (AMD EPYC).", "r²SCAN optical spectrum in VASP, 4 runs (98 atoms): 551 to 676 s each on 16 vCPUs (AMD EPYC).", "r²SCAN response to a field in VASP (again, by damped steps, as the Born charges had missed their sum rule) (98 atoms): 1,093 s on 16 vCPUs (Intel Xeon)."]}